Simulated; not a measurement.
{"formula": "ZrOTe", "space_group": "P4/nmm", "property": "infrared spectrum", "method": {"name": "r²SCAN+rVV10, from the harmonic vibrations at Γ and the Born charges, with the response to a field in r²SCAN", "program": "dft", "known_error": "In our tests of r²SCAN on 200 measured infrared and Raman lines of 41 crystals, half of the frequencies were within 1.6% and nine in ten within 7%, soft ones worst, but no intensity was compared with a measurement."}, "notes": ["By symmetry, the optical modes are 2A1g + B1g + 3Eg, seen in Raman spectra alone; and 2A2u + 2Eu, seen in infrared spectra alone.", "Only a few kinds of bond are examined in naming a mode's motion, so it may also stretch others.", "The lines are at their harmonic, transverse frequencies. Stability away from Γ wasn't calculated. Intensities are areas, averaged over directions and for a mole of the formula as it's written. A relative one has the largest as 100, and is null where symmetry forbids the line. Brackets give the direction of the field that is absorbed. Only the main shares of the kinetic energy are given.", "The values leave out spin–orbit coupling.", "The remaining notes are on the crystal's structure and ground state.", "With spin–orbit coupling a gap in r²SCAN+rVV10 is usually too narrow, so it needn't be nearer the real one than the gap without."], "caution": "The crystal's structure or ground state is in some doubt; see the notes after the results.", "values": {"infrared_active_lines": 4, "strongest_line_cm-1": 367, "its_intensity_km_per_mol": 1396, "total_intensity_km_per_mol": 2484, "highest_polar_longitudinal_frequency_cm-1": 605, "lines": [{"frequency_cm-1": 74, "symmetry": "Eg", "relative_intensity": null, "raman_active": true, "kinetic_energy": "Te 93%"}, {"frequency_cm-1": 116, "symmetry": "Eu (⊥ c)", "relative_intensity": 17, "raman_active": false, "kinetic_energy": "Zr 47%, Te 46%"}, {"frequency_cm-1": 126, "symmetry": "A1g", "relative_intensity": null, "raman_active": true, "kinetic_energy": "Te 96%"}, {"frequency_cm-1": 177, "symmetry": "Eg", "relative_intensity": null, "raman_active": true, "kinetic_energy": "Zr 93%"}, {"frequency_cm-1": 181, "symmetry": "A2u (∥ c)", "relative_intensity": 2, "raman_active": false, "kinetic_energy": "Zr 51%, Te 45%"}, {"frequency_cm-1": 271, "symmetry": "A1g", "relative_intensity": null, "raman_active": true, "kinetic_energy": "Zr 96%"}, {"frequency_cm-1": 367, "symmetry": "Eu (⊥ c)", "relative_intensity": 100, "raman_active": false, "kinetic_energy": "O 86%", "motion": "stretches Zr–O"}, {"frequency_cm-1": 377, "symmetry": "B1g", "relative_intensity": null, "raman_active": true, "kinetic_energy": "O 100%", "motion": "stretches Zr–O"}, {"frequency_cm-1": 521, "symmetry": "A2u (∥ c)", "relative_intensity": 59, "raman_active": false, "kinetic_energy": "O 89%", "motion": "stretches Zr–O"}, {"frequency_cm-1": 552, "symmetry": "Eg", "relative_intensity": null, "raman_active": true, "kinetic_energy": "O 100%", "motion": "stretches Zr–O"}]}, "structure": {"origin_choice": 2, "cell": {"a": 3.646, "c": 8.987}, "sites": [["Zr", "2c", 0.25, 0.25, 0.1334], ["O", "2a", 0.75, 0.25, 0], ["Te", "2c", 0.25, 0.25, 0.6818]], "relaxed_in": "r²SCAN+rVV10", "starting_structure": "a calculated one from the Alexandria database"}, "ground_state": {"method": "r²SCAN+rVV10", "program": "dft", "energy_above_hull_meV_per_atom": 21, "magnetic_order": "none"}, "notes_on_the_results": {"notes": ["The Born charges, as means over directions and each element's atoms, are 4.86 for Zr, −2.95 for O and −1.91 for Te. A line's dipole needn't follow from the mean Born charges, since their principal values run from −2.58 to −0.55 for Te.", "The remaining notes are on the crystal's structure and ground state.", "At its size, the gap in r²SCAN+rVV10 is typically 20 to 40% too narrow, by our tests, and can be under half the real one."]}, "run_times": {"this_property": ["r²SCAN+rVV10 finite-difference Γ-point phonons with their ground state (6 atoms, 196 k-points): 82 s on 4 vCPUs (Intel Xeon 6975P-C).", "r²SCAN DFPT permittivity and Born charges with their ground state (6 atoms, 196 k-points, 1,176-point k-mesh for the density and further k-points of its own for the field's response): 55 s on 4 vCPUs (AMD EPYC 9R45).", "Together these used 9.1 vCPU-minutes."]}}